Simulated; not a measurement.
{"material": "amorphous Sc₀.₇Zr₀.₃O₁.₂N₀.₃ on GaN", "family": "amorphous insulators on GaN and silicon carbide", "design": {"channel": "GaN", "host": "Sc", "guest": "Zr", "share": 0.3, "nitrogen": 0.2}, "what": "one cell of amorphous Sc₀.₇Zr₀.₃O₁.₂N₀.₃", "formula": "Sc28Zr12N12O48", "method": "Quenched from the melt with the learned potential PET-MAD, which also gave the vibrations, and relaxed with its cell in r²SCAN (our DFT code). The gap with vibrations is from one snapshot, so its difference from the gap at rest is noisy. A gap is at Γ. It passes over one filled level for every 20 anions, and up to as many empty ones that are spread over fewer than ten atoms. The optical permittivity is from r²SCAN in VASP.", "check_against_measurements": {"summary": "Barriers for holes were compared with 18 photoemission values from three groups, mostly of simple oxides on GaN. A change of insulator within one group's values was 0.63 eV off, against 1.03 eV for predicting no change, but among the metal oxides alone it was hardly better than predicting no change. Barriers for electrons failed the same check (1.6 eV off, no better than no change), and oxynitrides, the interface's own dipole and the other properties are unchecked.", "properties": {"barrier for holes": {"bar": "missed, with an error in a change of 0.63 eV, where 0.5 was allowed and predicting no change gives 1.03", "least_change_taken_as_resolved": "0.65 eV"}}, "failed": {"barrier for electrons": "an error in a change of 1.63 eV, against a bar of 0.50 and 1.60 for predicting no change"}}, "known_limit": "Against 12 measured cases on GaN and SiC, ten of this method's conduction edges were within about 0.8 eV, as often high as low. MgO's was about 3 eV too low, and that of an oxide of Al and Ti 1.5 eV too high. So a change in the barrier for electrons between insulators was no better than predicting none.", "caveats": ["By our own rule, a cell is partly crystallised if its cations' strongest Bragg peak is over half a perfect crystal's. Glassy ones have 0.15 to 0.4 of it, and some lie between.", "The hybrid's gaps of these glasses can miss those of real films by about 2 eV either way. Silica's is 9.9 eV against a measured 8.9 (Afanas'ev and Stesmans, 2000), and MgO's barriers on GaN are 2.3 eV for holes and 0.1 for electrons, against a measured 1.2 and 2.8 (Supardan and colleagues, 2019)."], "quench_ps": 13.8, "partly_crystallised": false, "density_g_cm3": 4.227, "optical_permittivity_zz": 4.88, "gap_ev": {"r2scan": 3.296, "hse06": 4.209, "dielectric_dependent_pbe0": 4.582, "dielectric_dependent_pbe0_with_vibrations": 4.527}, "cations": {"Sc": {"anions_around": 5.643, "median_bond_angstrom": 2.128}, "Zr": {"anions_around": 6.0, "median_bond_angstrom": 2.118}}, "largest_force_left_ev_angstrom": 0.051, "structure_from_learned_potential": {"lattice_angstrom": [[10.913, 0.0, 0.0], [0.0, 10.913, 0.0], [0.0, 0.0, 10.913]], "sites_fractional": [["Zr", 0.6131, 0.656, 0.6532], ["Zr", 0.1027, 0.2537, 0.2581], ["O", 0.3602, 0.3433, 0.6029], ["Sc", 0.9443, 0.9729, 0.9145], ["Sc", 0.2152, 0.2371, 0.9164], ["O", 0.7026, 0.2814, 0.7632], ["Zr", 0.4114, 0.5524, 0.8945], ["Sc", 0.7187, 0.414, 0.8933], ["O", 0.8808, 0.197, 0.5563], ["O", 0.771, 0.821, 0.2493], ["Sc", 0.3929, 0.5247, 0.2633], ["N", 0.4452, 0.5766, 0.7144], ["Zr", 0.6257, 0.8511, 0.9269], ["Sc", 0.4517, 0.0601, 0.0303], ["O", 0.2001, 0.521, 0.6222], ["O", 0.0035, 0.7832, 0.2743], ["N", 0.9238, 0.3135, 0.238], ["Zr", 0.389, 0.2292, 0.2635], ["O", 0.9831, 0.86, 0.752], ["O", 0.3714, 0.2302, 0.0393], ["Sc", 0.2433, 0.4113, 0.474], ["Sc", 0.0659, 0.1598, 0.5441], ["Zr", 0.5304, 0.3741, 0.6705], ["N", 0.9586, 0.0026, 0.1206], ["O", 0.2435, 0.8714, 0.212], ["O", 0.9026, 0.3761, 0.8966], ["N", 0.5557, 0.1478, 0.1735], ["O", 0.2738, 0.642, 0.1882], ["Sc", 0.746, 0.2337, 0.2117], ["O", 0.8345, 0.5391, 0.3805], ["Sc", 0.1275, 0.7315, 0.8505], ["O", 0.9281, 0.9038, 0.4971], ["Sc", 0.892, 0.2571, 0.7426], ["O", 0.5139, 0.3763, 0.2813], ["Sc", 0.7103, 0.1607, 0.4893], ["Sc", 0.2045, 0.4931, 0.0751], ["Sc", 0.5266, 0.339, 0.0647], ["Zr", 0.9211, 0.9712, 0.2941], ["O", 0.6433, 0.8339, 0.7428], ["Sc", 0.1085, 0.8588, 0.5826], ["O", 0.2405, 0.4267, 0.8868], ["O", 0.0704, 0.071, 0.3666], ["Zr", 0.655, 0.4821, 0.3756], ["Sc", 0.2695, 0.9917, 0.3563], ["Sc", 0.6042, 0.9799, 0.2503], ["Sc", 0.5198, 0.9196, 0.5424], ["O", 0.9233, 0.4257, 0.6378], ["O", 0.3064, 0.5854, 0.4209], ["O", 0.5264, 0.395, 0.8771], ["N", 0.6195, 0.4883, 0.5516], ["O", 0.5625, 0.6191, 0.2817], ["O", 0.4293, 0.9877, 0.676], ["O", 0.0652, 0.6918, 0.4893], ["N", 0.555, 0.1969, 0.5962], ["N", 0.2608, 0.3749, 0.2655], ["O", 0.4909, 0.7435, 0.5404], ["O", 0.3271, 0.1588, 0.7984], ["Sc", 0.8991, 0.7101, 0.4282], ["Sc", 0.1507, 0.9807, 0.0839], ["O", 0.2697, 0.6618, 0.9538], ["N", 0.2326, 0.7948, 0.7113], ["Sc", 0.3668, 0.1577, 0.6089], ["O", 0.1841, 0.0349, 0.6134], ["N", 0.5363, 0.8763, 0.108], ["O", 0.6901, 0.995, 0.5745], ["O", 0.7174, 0.5701, 0.7946], ["Zr", 0.9171, 0.4247, 0.0855], ["Zr", 0.3191, 0.6671, 0.5995], ["O", 0.8275, 0.058, 0.7866], ["O", 0.3197, 0.1664, 0.4234], ["O", 0.1164, 0.0632, 0.9151], ["O", 0.5303, 0.6872, 0.9687], ["O", 0.4104, 0.4833, 0.0771], ["O", 0.3166, 0.9318, 0.9732], ["O", 0.0347, 0.5779, 0.1004], ["O", 0.1003, 0.3328, 0.0689], ["O", 0.2419, 0.112, 0.1975], ["O", 0.0571, 0.8244, 0.9934], ["Sc", 0.6372, 0.1003, 0.7427], ["Sc", 0.909, 0.3734, 0.4451], ["O", 0.7607, 0.07, 0.324], ["N", 0.7969, 0.7097, 0.5917], ["O", 0.8002, 0.8389, 0.9768], ["N", 0.086, 0.3159, 0.4439], ["Sc", 0.1823, 0.7204, 0.3316], ["O", 0.0791, 0.253, 0.7317], ["Sc", 0.6521, 0.7084, 0.1574], ["Sc", 0.1082, 0.4377, 0.7473], ["Zr", 0.8249, 0.8851, 0.6519], ["Sc", 0.8779, 0.5835, 0.7081], ["N", 0.7177, 0.3625, 0.0759], ["O", 0.7992, 0.6082, 0.0975], ["O", 0.7301, 0.3103, 0.3834], ["O", 0.5776, 0.0312, 0.9025], ["Sc", 0.2721, 0.9801, 0.7851], ["O", 0.4697, 0.9747, 0.3745], ["O", 0.2498, 0.8386, 0.4565], ["Zr", 0.9281, 0.7438, 0.1066], ["Sc", 0.3582, 0.7814, 0.0819], ["O", 0.0248, 0.592, 0.8117]]}, "structure_after_r2scan": {"lattice_angstrom": [[10.84, -0.234, -0.277], [-0.234, 11.104, -0.237], [-0.277, -0.237, 10.753]], "sites_fractional": [["Zr", 0.6045, 0.6554, 0.6375], ["Zr", 0.106, 0.2475, 0.2648], ["O", 0.3651, 0.3415, 0.6295], ["Sc", 0.9408, 0.9727, 0.9146], ["Sc", 0.2039, 0.241, 0.9156], ["O", 0.7022, 0.2852, 0.7807], ["Zr", 0.4125, 0.5548, 0.8915], ["Sc", 0.7251, 0.4393, 0.9096], ["O", 0.8759, 0.1921, 0.5595], ["O", 0.7947, 0.7874, 0.236], ["Sc", 0.398, 0.5307, 0.2785], ["N", 0.4416, 0.5881, 0.712], ["Zr", 0.6256, 0.8505, 0.9268], ["Sc", 0.4402, 0.0878, 0.9993], ["O", 0.1964, 0.5208, 0.6286], ["O", 0.0159, 0.7924, 0.2685], ["N", 0.9272, 0.3002, 0.2431], ["Zr", 0.3907, 0.2306, 0.2636], ["O", 0.9765, 0.861, 0.7484], ["O", 0.3621, 0.248, 0.0528], ["Sc", 0.2526, 0.4075, 0.4862], ["Sc", 0.0611, 0.1585, 0.5543], ["Zr", 0.5496, 0.3779, 0.6742], ["N", 0.9634, 0.0105, 0.1184], ["O", 0.2462, 0.8762, 0.212], ["O", 0.9044, 0.3805, 0.9084], ["N", 0.546, 0.145, 0.1681], ["O", 0.287, 0.648, 0.1959], ["Sc", 0.7463, 0.2229, 0.2046], ["O", 0.8498, 0.5273, 0.3789], ["Sc", 0.1266, 0.7354, 0.8505], ["O", 0.9232, 0.9026, 0.491], ["Sc", 0.8849, 0.2576, 0.7545], ["O", 0.5143, 0.3787, 0.2692], ["Sc", 0.7043, 0.1519, 0.4837], ["Sc", 0.2096, 0.4951, 0.0773], ["Sc", 0.523, 0.3554, 0.0697], ["Zr", 0.9209, 0.9666, 0.2873], ["O", 0.6467, 0.8276, 0.738], ["Sc", 0.1027, 0.8612, 0.5783], ["O", 0.2355, 0.4299, 0.892], ["O", 0.0706, 0.0684, 0.3733], ["Zr", 0.6643, 0.4728, 0.3659], ["Sc", 0.2637, 0.9991, 0.361], ["Sc", 0.5843, 0.984, 0.2434], ["Sc", 0.5048, 0.9167, 0.5407], ["O", 0.9218, 0.4182, 0.6397], ["O", 0.2947, 0.5852, 0.4255], ["O", 0.5301, 0.4073, 0.8824], ["N", 0.5991, 0.486, 0.5319], ["O", 0.5795, 0.612, 0.2809], ["O", 0.4355, 0.9982, 0.6812], ["O", 0.0636, 0.6964, 0.4857], ["N", 0.5606, 0.202, 0.5962], ["N", 0.267, 0.374, 0.2784], ["O", 0.4789, 0.7427, 0.5319], ["O", 0.3424, 0.1545, 0.8287], ["Sc", 0.8947, 0.71, 0.41], ["Sc", 0.1532, 0.981, 0.0824], ["O", 0.2741, 0.6676, 0.9516], ["N", 0.228, 0.803, 0.7136], ["Sc", 0.3717, 0.1627, 0.6159], ["O", 0.1853, 0.0411, 0.6196], ["N", 0.5439, 0.8509, 0.1102], ["O", 0.6804, 0.9933, 0.5734], ["O", 0.714, 0.5492, 0.7625], ["Zr", 0.9236, 0.4194, 0.0985], ["Zr", 0.309, 0.6715, 0.6021], ["O", 0.8285, 0.0655, 0.7901], ["O", 0.3214, 0.173, 0.4292], ["O", 0.1174, 0.0616, 0.9135], ["O", 0.5586, 0.672, 0.9542], ["O", 0.4126, 0.4979, 0.082], ["O", 0.3192, 0.9393, 0.9768], ["O", 0.0414, 0.5766, 0.1189], ["O", 0.1021, 0.3338, 0.0757], ["O", 0.2362, 0.1138, 0.2006], ["O", 0.0562, 0.8233, 0.9948], ["Sc", 0.637, 0.1002, 0.7464], ["Sc", 0.9126, 0.3625, 0.4443], ["O", 0.7553, 0.0552, 0.3129], ["N", 0.789, 0.7084, 0.5721], ["O", 0.8015, 0.8363, 0.9738], ["N", 0.0914, 0.3085, 0.456], ["Sc", 0.1832, 0.7231, 0.3282], ["O", 0.0779, 0.2544, 0.7475], ["Sc", 0.6497, 0.6909, 0.141], ["Sc", 0.0996, 0.4416, 0.7489], ["Zr", 0.8175, 0.8821, 0.6423], ["Sc", 0.8738, 0.5821, 0.6852], ["N", 0.7196, 0.3626, 0.0878], ["O", 0.8011, 0.5926, 0.0591], ["O", 0.7283, 0.2988, 0.3804], ["O", 0.5848, 0.0286, 0.9065], ["Sc", 0.2706, 0.9826, 0.7855], ["O", 0.463, 0.9854, 0.3756], ["O", 0.2501, 0.8481, 0.4597], ["Zr", 0.929, 0.7323, 0.0977], ["Sc", 0.3547, 0.7896, 0.0898], ["O", 0.0171, 0.5953, 0.8081]]}, "run_times": ["r²SCAN and HSE06 on the channel's crystal in our DFT code (4 atoms): 11 s on 16 vCPUs (Intel Xeon).", "melt, quench and vibrations of the glass with PET-MAD, 6 runs (100 atoms): 1,825 to 1,915 s each on 4 vCPUs (AMD EPYC).", "r²SCAN relaxation of the glass in our DFT code, 6 runs (100 atoms): 185 to 1,062 s each on 16 vCPUs (AMD EPYC, Intel Xeon).", "levels of the glass in our DFT code, once with HSE06 and twice with dielectric-dependent PBE0, 6 runs (100 atoms): 205 to 370 s each on 16 vCPUs (AMD EPYC, Intel Xeon).", "melt and quench of the insulator on the channel with PET-MAD, 10 runs (286 atoms): 1,325 to 2,930 s each on 16 vCPUs (AMD EPYC).", "r²SCAN relaxation of the stack in our DFT code, 10 runs (376 atoms): 359 to 1,018 s each on 16 vCPUs (AMD EPYC, Intel Xeon)."]}